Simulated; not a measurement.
{"film": "amorphous Ga–Zn oxide (Ga:Zn = 5:1)", "defect": "one added F", "series": "Added F atoms in amorphous Ga–Zn oxide (Ga:Zn = 5:1), from site to site", "method": "Plane-wave PAW DFT in our DFT code, at the one k-point (¼, ¼, ¼) and at the film's own fixed lattice. r²SCAN found the structures, with the middle of a smooth cutoff at 330 eV in the searches and then at 540 eV. HSE06, DD-PBE0 and HISS are single points at those structures, at 510 eV. DD-PBE0 has 1/ε∞ = 0.309 of exact exchange, by the film's calculated ε∞, and HISS is a double range-separated hybrid. An even number of electrons was relaxed without spin, and then tested for a lower magnetic state in r²SCAN, but not in the hybrids. \"HSE06, relaxed\" is no single point, but has each structure converged again in HSE06. At each charge DFT relaxed starting structures about the site. Where a first round of those gave a form of the wanted sort, with an even number of electrons, a learned potential proposed more. The lowest form of that sort was taken, which needn't be the lowest in the cell. Where hops were searched, it then settled, step by step, into any lower minimum that it reaches with its charge kept, either over less than 0.2 eV or, if that minimum is no hop away, by a way no higher than its lowest hop. The film wasn't annealed about it. Only the ion F⁻ was searched, between the film's atoms or in the place of an O that it pushes out. The first starts lay within about 3.5 Å of the chosen O, and were followed wherever they relaxed to. A formation energy has the Fermi level at the same method's conduction edge, counts F from ½F₂ at rest, and has Kumagai and Oba's correction for a charge's images. The edges are from a 2×2×2 mesh through Γ. Electrons that spread over more than a quarter of the atoms are the band's, and give no value. Atoms' charges and spins, lengths and harmonic wavenumbers are r²SCAN's, the last with all but the defect's own atoms held. A free energy adds the ideal gases, those atoms' modes and an O₂'s spin states, less the chosen O's three modes for each O of the film that those atoms include or replace, and no other change in the film's vibrations or edges. To see whether the glass itself had relaxed, each of r²SCAN's forms was undone and relaxed, which can miss a gain. A form one hop away wasn't, and may include one. It's the end of a hop that was recorded, and others may end lower. In, Ga and Zn count as bonded to O, F or N within 2.65, 2.35 and 2.5 Å, and to Cl within 0.35 more. Two anions are bonded within 2.1 Å, or 2.3 with Cl. A metal's count of O leaves out an added O₂. Its bond to O is broken or made if it passes that length by 0.15 Å on both sides. Coordinates are in Å from the middle of the defect's anions, or from the O that has most of a lone hole, as are a form's distances to the chosen site and to other forms. The film's change leaves out any atom that is added or taken out, with its bonds.", "film's_making": "The film is modelled by 8 cubic, periodic and stoichiometric cells of 174 atoms, with no surface and no hydrogen of their own. A learned potential cooled each from a melt, at 10 K/ps from 1,900 to 700 K, at no pressure. r²SCAN relaxed the cells to zero pressure, though a cube keeps a shear stress of about 1 GPa, and aged them: it put a vacancy (neutral, and +2) or a proton at each O, or a hydride beside each metal atom, relaxed, undid that and relaxed again, and kept any form that was over 0.04 eV lower with no O–O or metal–metal bond. A wider search can still find lower ones. A sputtered or ALD film isn't made so, and its structure may differ.", "known_errors": "At 30 sites of ten such defects in three compositions, r²SCAN's search was repeated with up to twice the starts and other random shakes. Of their 55 forms, 51 kept their energy within 0.05 eV. The other four differed by 0.3 to 0.5 eV (20 to 35% of r²SCAN's mean gap), two each way, so a search can miss a lower form. In cells four times as large, relaxed again in r²SCAN at the lower cutoff and with no new search, 55 formation energies moved by 0.13 eV, and 39 levels by 0.12 (root mean squares; both about 9% of that gap). Those of charged added O, of two holes and of two trapped electrons moved by up to 0.5. At the same structures, 16 r²SCAN levels differed in VASP by 0.04 eV, and 47 formation energies by 0.08 (root mean squares; 3 and 6% of that gap).", "lab_check": "No energy or level of this defect in an amorphous film was compared with a measurement, so those and their trends with composition are unchecked. In crystals, the enthalpies of making ZnF₂ and GaF₃ from their metals' oxides and F₂, with O₂ given off, were compared with measured ones, at 298 K and with r²SCAN's harmonic modes. HSE06's were 2.5% off (0.05 eV for each F; a root mean square), within our bar of 0.2 eV, r²SCAN's and DD-PBE0's 3%, and HISS's 6%. HSE06's gap of amorphous InGaZnO₄ is 21% under measured ones, and DD-PBE0's and HISS's are 8 to 9% over.", "cell": {"atoms": "Ga60 Zn12 O102", "side_Å": 12.8, "film's_density_g/cm³": 5.2}, "site": "cell 8, site 132, an O that was chosen at random, apart from its cell's others", "cell's_gap_eV": {"r²SCAN": 2.38, "HSE06": 3.63, "DD-PBE0": 4.95, "HISS": 4.63, "HSE06, relaxed": 3.66}, "calculated_static_permittivity_in_the_correction": 11.0, "charges": [{"charge": "−1", "starting_structures": "45", "it_is": "a fluoride ion", "its_anions": [{"atom": "F", "its_metals_(and_how_many_O_each_has)": "Ga at 1.96 Å (4 O), Zn at 2.23 Å (4 O)", "Bader_charge_e": -0.81}], "from_the_chosen_site_Å": 2.51, "film's_change": {"furthest_move": "Ga by 1.05 Å", "move_over_0.5_Å": "1 Ga and 4 O", "bonds_broken": "1 Ga–O and 1 Zn–O", "bonds_made": "2 Ga–O and 1 Zn–O"}, "atoms_within_3.5_Å_xyz": "F 0.00 0.00 0.00; Ga -1.02 1.60 -0.50; Zn 0.55 -0.98 1.92; Ga 0.05 -2.24 -0.84; O 0.64 2.49 0.25; Zn 2.03 1.44 -1.02; O -1.85 -1.91 -0.69; O 0.81 -1.26 -2.33; O -0.15 -2.62 1.04; O -2.17 0.89 -1.72; O 1.86 0.38 2.27; O -2.07 1.95 1.02; O 3.03 -0.25 -0.34; O -1.14 -0.47 2.82; Ga 1.21 2.10 1.98; O 0.98 1.81 -2.61; Ga -1.64 1.25 2.63; Ga -2.88 -0.76 -1.66; O 1.91 -2.82 -0.68", "its_own_atoms'_wavenumbers_cm⁻¹": [343, 258, 194], "formation_energy_eV": {"r²SCAN": -3.81, "HSE06": -3.76, "DD-PBE0": -4.32, "HISS": -4.27, "HSE06, relaxed": -3.77}, "of_which_the_images'_correction_in_r²SCAN_eV": 0.11, "to_add_for_a_free_energy_eV": {"against": "1 bar of F₂", "100 °C": 0.32}}], "repeats": [{"method": "r²SCAN in VASP 6.6.1, with its usual PAW potentials (In_d, Ga_d, Zn, O and F), at 600 eV and at the same k-point and structures. Where a filled level lies within 0.5 eV of the conduction edge, the lower of a singlet and a triplet is taken. A charged cell's PBEsol start warns of BRMIX, as it begins from neutral atoms. The gases, the alignment, the gap and the edge are VASP's own, the last two from a run at Γ alone.", "cell's_gap_eV": 2.35, "formation_energy_by_charge_eV": {"−1": -3.9}}], "notes": ["At charge −1, this is the form into which it settled while its hops were searched, 0.12 eV under the first search's lowest in r²SCAN."], "note_on_the_runs": "A run of rough relaxations has up to four, with the time of all and the steps of the longest.", "run_times": ["rough r²SCAN relaxations of a search, in our DFT code, 16 runs (174 to 175 atoms): 65 to 1,378 s each on 4 vCPUs (AMD EPYC, AMD EPYC 9755, Intel Xeon).", "relaxations with a learned potential, and not DFT (175 atoms): 4 s on one shared H100.", "r²SCAN relaxation and single point, in our DFT code, 4 runs (174 to 175 atoms): 141 to 336 s each on 8 vCPUs (AMD EPYC, AMD EPYC 9755, Intel Xeon).", "single points in HSE06, DD-PBE0, HISS, with the search for lower states, in our DFT code, 3 runs (174 to 175 atoms): 38 to 63 s each on one H100.", "HSE06 relaxation and single point, in our DFT code, 3 runs (174 to 175 atoms): 21 to 32 s each on one H100.", "r²SCAN force constants by finite differences, in our DFT code, 3 runs (174 to 175 atoms): 372 to 389 s each on 8 vCPUs (AMD EPYC 9755, Intel Xeon).", "the molecule F₂ in each method, with its modes, in our DFT code (2 atoms): 155 s on 8 vCPUs (AMD EPYC).", "single points in r²SCAN, HSE06, DD-PBE0, HISS, with the search for lower states, in our DFT code (174 atoms): 127 s on one H100.", "single points in HSE06, with the search for lower states, in our DFT code (174 atoms): 49 s on one H100."]}